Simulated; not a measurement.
{"formula": "Tl2UZr2Se6", "space_group": "C2/m", "property": "magnetic ground state among collinear orders", "method": {"name": "r²SCAN+rVV10", "program": "dft", "known_error": "On compounds of Ce, Yb and the actinides in our tests, it told rightly whether a magnet has a net moment or is an antiferromagnet in 29 of 41, and gave moments to 30 of 43 that have no magnetic order. Its competing phases and elements may have used any of our builds. Put on one zero, their energies agreed within 0.13 meV per atom in nine of ten, but about one magnetic run in fifty ended in another state."}, "notes": ["The moments are spins alone, and a site's is that within a sphere whose radius is about 0.4 of its atom's shortest bond.", "The values with spin–orbit coupling rest on a further run, with no atom moved and the spins started along c. All the others leave it out. A small change in an actinide's spin doesn't show that the coupling matters little.", "The polarisation is averaged over about 0.1 eV.", "A partly filled 5f shell has several states in r²SCAN, and a calculation can end in one that is up to 0.1 eV per atom above the lowest, with another gap and another ranking of the magnetic orders. In our tests, r²SCAN's volumes for metals with moments on uranium ran from 4% too small to 7% too large.", "The moments on uranium are the spins alone, without the orbital moment, which opposes the spin and is usually as large or larger. The real moments on uranium, and their order, may be quite different, and in many such metals they vanish.", "r²SCAN+rVV10 can give a metal moments that are too large, or that the real one lacks, and can choose the wrong order."], "caution": "Some of these results are doubtful; see the notes after them.", "values": {"magnetic_order": "ferromagnetic", "kind_of_order_is_decided_in_this_method": false, "net_moment_μB_per_formula_unit": 3.68, "magnetisation_T": 0.14, "site_moments_μB": {"U": 2.41, "Zr": 0.26}, "spin_polarisation_at_fermi_level_percent": 13, "with_spin_orbit": {"sizes_of_spin_moments_μB": {"U": 2.25, "Zr": 0.25}, "net_spin_moment_μB_per_formula_unit": 3.48}, "without_it_on_the_same_k_points": {"sizes_of_spin_moments_μB": {"U": 2.4, "Zr": 0.23}, "net_spin_moment_μB_per_formula_unit": 3.55}, "list_of_orders": [{"order": "spins opposed in none of the U–U pairs at 6.77 Å, none at 6.79 Å and all at 8.15 Å", "energy_meV_per_magnetic_atom": -2.6}, {"order": "spins opposed in all of the U–U pairs at 6.77 Å, half at 6.79 Å and all at 8.15 Å", "energy_meV_per_magnetic_atom": -2.3}, {"order": "spins opposed in all of the U–U pairs at 6.77 Å, half at 6.79 Å and none at 8.15 Å", "energy_meV_per_magnetic_atom": -1.8}, {"order": "parallel spins", "energy_meV_per_magnetic_atom": 0}]}, "structure": {"cell": {"a": 6.774, "b": 11.781, "c": 8.149, "beta": 105.41}, "sites": [["Tl", "4g", 0, 0.1597, 0], ["U", "2c", 0, 0, 0.5], ["Zr", "4h", 0, 0.3329, 0.5], ["Se", "4i", 0.2884, 0, 0.2943], ["Se", "8j", 0.241, 0.1754, 0.7055]], "relaxed_in": "r²SCAN+rVV10", "starting_structure": "a calculated one from the Alexandria database"}, "ground_state": {"method": "r²SCAN+rVV10", "program": "dft", "energy_above_hull_meV_per_atom": 39}, "notes_on_the_results": {"notes": ["By their coarse meshes of k-points, the list's energies can be several meV off.", "The magnetic order is undecided, since the lowest states are too close to rank with confidence. The values are for one of them.", "This is the lowest state found from seven collinear starts. The list's distances and energies, per U, are from rougher runs with fewer k-points, on the structure relaxed from parallel spins. The differences below zero are too small for those runs to tell, and the lowest had no final run. The list leaves out further states, from +4.1 up.", "It isn't a half-metal: the minority spin has a gap of 1.35 eV, but the Fermi level lies 0.14 eV above it. DFT can miss strong correlation in the 5f bands of uranium, so the real states at the Fermi level may be quite different."]}}